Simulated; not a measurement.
{"formula": "CsGdZnTe3", "space_group": "Cmcm", "property": "phonon spectrum", "method": {"name": "harmonic phonons by finite displacements in r²SCAN+rVV10", "program": "The DFT code for the forces and phonopy 4.13 for the interpolation, with our own scripts for the force constants and sums", "known_error": "In our tests of r²SCAN on magnetic insulators, mostly with a U, the highest optical frequency at Γ, without any longitudinal shift, was typically 1% from the measured one and at worst 35% (17 crystals), and the entropy, which lacks the spins' part, up to 22% too low (4)."}, "notes": ["The force constants are from frozen waves at 8 distinct wavevectors, on a superlattice that is at least 8 Å across.", "Its magnetic state has less symmetry than its space group, as has any distortion that comes with it, which can split modes, and where it makes two kinds of one named point, the softer is listed.", "The LO–TO splitting is from Born charges and ε∞ found by perturbation theory with PBEsol, on the crystal as relaxed in PBEsol, so the longitudinal modes and the highest frequency are less sure than the rest.", "The optical frequencies at Γ are without the shift of the longitudinal modes.", "On a superlattice under 10 Å across the displacements may be off by 5% or more, since it has few of the long waves on which they rest.", "The sums over the modes are given whether or not the crystal survives to each temperature, and leave out anharmonicity, thermal expansion and the spins' part.", "An instability between the calculated wavevectors could be missed, as could a weak one to a uniform strain.", "The Debye temperature is that of a Debye spectrum with the same mean frequency, and can lie far from the usual one, which rests on the sound waves.", "The dispersion's lines are in the reciprocal axes of the conventional cell, and run from Γ up to the wave that doubles the primitive cell. A point with * is interpolated, which is least sure for the lowest branches, and can make a real mode imaginary. At ζ = 0 the longitudinal modes have their shift for that direction. On a superlattice under 10 Å across, a low mode with * can be off by half or more, as one was in our test of HfVGe. The moments make some equivalent directions unlike. Each line is only one of those, and its indices don't say which.", "Wavevectors q are in the reciprocal axes of the conventional cell. After ≡ comes the shortest equivalent one.", "The values leave out spin–orbit coupling.", "The remaining notes are on the crystal's structure and ground state.", "The gap in r²SCAN+rVV10 is typically 20 to 30% too narrow, by our tests.", "With spin–orbit coupling a gap in r²SCAN+rVV10 is usually too narrow, so it needn't be nearer the real one than the gap without.", "r²SCAN+rVV10 can choose the wrong magnetic order, or give one to a crystal that really has none."], "caution": "The crystal's structure or ground state is in some doubt; see the notes after the results.", "values": {"has_imaginary_modes": false, "highest_frequency_cm-1": 194, "optical_frequencies_at_gamma_cm-1": [27, 39, 42, 44, 46, 56, 59, 61, 61, 61, 62, 66, 67, 70, 92, 95, 100, 107, 107, 108, 114, 119, 120, 121, 123, 126, 136, 140, 144, 160, 181, 187, 188], "highest_longitudinal_frequency_at_gamma_cm-1": 193, "frequencies_at_zone_boundary_cm-1": {"q = (1, 0, 0) ≡ (0, 1, 0)": [15, 24, 24, 33, 39, 39, 43, 46, 47, 48, 56, 60, 63, 64, 69, 71, 75, 92, 95, 102, 107, 108, 108, 114, 120, 121, 121, 126, 127, 136, 140, 145, 161, 183, 187, 191], "q = (0, 0, 1/2)": [16, 16, 24, 24, 39, 39, 51, 51, 54, 54, 61, 61, 62, 62, 67, 67, 81, 81, 94, 94, 107, 107, 111, 111, 120, 120, 122, 122, 135, 135, 154, 154, 169, 169, 193, 193], "q = (1, 0, 1/2) ≡ (0, 1, 1/2)": [24, 24, 32, 32, 39, 39, 47, 47, 52, 52, 55, 55, 60, 60, 71, 71, 83, 83, 94, 94, 107, 107, 111, 111, 120, 120, 123, 123, 135, 135, 148, 148, 171, 171, 191, 191], "q = (1/2, 1/2, 0)": [37, 41, 41, 46, 51, 52, 53, 55, 57, 59, 62, 64, 67, 79, 79, 82, 87, 91, 96, 103, 106, 116, 118, 118, 119, 121, 124, 131, 133, 136, 137, 147, 154, 159, 181, 189], "q = (1/2, 1/2, 1/2)": [39, 39, 46, 46, 54, 54, 56, 56, 58, 58, 65, 65, 71, 71, 79, 79, 85, 85, 100, 100, 111, 111, 118, 118, 120, 120, 128, 128, 131, 131, 151, 151, 152, 152, 185, 185]}, "dispersion_cm-1": {"(ζ, 0, 0)": {"ζ = 0": [0, 0, 0, 27, 39, 42, 44, 46, 56, 59, 61, 61, 61, 62, 66, 67, 70, 92, 95, 100, 107, 108, 114, 116, 119, 121, 123, 126, 136, 140, 144, 149, 161, 181, 187, 188], "ζ = 1/2*": [37, 40, 42, 46, 49, 52, 53, 54, 56, 60, 64, 64, 66, 79, 79, 84, 86, 91, 96, 103, 106, 116, 118, 118, 119, 121, 124, 131, 133, 136, 137, 147, 154, 159, 181, 189], "ζ = 1": [15, 24, 24, 33, 39, 39, 43, 46, 47, 48, 56, 60, 63, 64, 69, 71, 75, 92, 95, 102, 107, 108, 108, 114, 120, 121, 121, 126, 127, 136, 140, 145, 161, 183, 187, 191]}, "(0, ζ, 0)": {"ζ = 0": [0, 0, 0, 27, 39, 42, 44, 46, 55, 59, 61, 61, 61, 62, 66, 67, 80, 92, 95, 100, 107, 107, 108, 114, 119, 121, 121, 123, 126, 136, 140, 147, 161, 185, 187, 188], "ζ = 1/2*": [10, 16, 21, 26, 39, 42, 43, 44, 52, 54, 58, 59, 63, 63, 68, 72, 76, 92, 95, 101, 107, 107, 108, 114, 120, 121, 121, 125, 126, 136, 140, 146, 161, 185, 186, 190], "ζ = 1": [15, 24, 24, 33, 39, 39, 43, 46, 47, 48, 56, 60, 63, 64, 69, 71, 75, 92, 95, 102, 107, 108, 108, 114, 120, 121, 121, 126, 127, 136, 140, 145, 161, 183, 187, 191]}, "(0, 0, ζ)": {"ζ = 0": [0, 0, 0, 27, 39, 42, 44, 46, 55, 59, 61, 61, 61, 62, 66, 70, 73, 92, 95, 100, 107, 107, 108, 114, 119, 121, 121, 123, 133, 136, 144, 157, 161, 181, 187, 193], "ζ = 1/4*": [8, 12, 20, 27, 33, 45, 47, 47, 54, 59, 60, 61, 61, 63, 66, 69, 75, 92, 93, 95, 107, 107, 109, 113, 120, 121, 121, 123, 134, 136, 148, 157, 164, 176, 190, 194], "ζ = 1/2": [16, 16, 24, 24, 39, 39, 51, 51, 54, 54, 61, 61, 62, 62, 67, 67, 81, 81, 94, 94, 107, 107, 111, 111, 120, 120, 122, 122, 135, 135, 154, 154, 169, 169, 193, 193]}}, "density_of_states": {"bin_width_cm-1": 10, "percent_of_modes": [0, 1, 3, 6, 8, 12, 10, 6, 4, 5, 6, 7, 10, 6, 4, 3, 2, 1, 5, 1]}, "mean_frequency_cm-1": 95, "mean_frequency_by_element_cm-1": {"Cs": 54, "Gd": 95, "Zn": 125, "Te": 98}, "debye_temperature_of_the_mean_frequency_K": 182, "widest_gap_cm-1": 0, "zero_point_energy_meV_per_atom": 17.7, "vibrational_free_energy_meV_per_atom": {"50 K": 16, "100 K": 7, "200 K": -25, "298 K": -69, "600 K": -249, "1000 K": -547}, "vibrational_entropy_J_per_K_mol_atoms": {"50 K": 10.0, "100 K": 22.5, "200 K": 38.2, "298 K": 47.8, "600 K": 65.1, "1000 K": 77.8}, "isochoric_heat_capacity_J_per_K_mol_atoms": {"50 K": 14.3, "100 K": 21.0, "200 K": 23.8, "298 K": 24.4, "600 K": 24.8, "1000 K": 24.9}, "isochoric_specific_heat_at_298_K_J_per_g_K": 0.198, "mean_on_site_force_constant_N_per_m": {"Cs": 26, "Gd": 99, "Zn": 71, "Te": 84}, "rms_displacement_along_one_axis_at_298_K_Å": {"Cs": 0.16, "Gd": 0.115, "Zn": 0.134, "Te": 0.117}, "rms_displacement_along_one_axis_at_0_K_Å": {"Cs": 0.051, "Gd": 0.039, "Zn": 0.052, "Te": 0.041}, "rms_displacement_by_axis_at_298_K_Å": {"Cs": {"a": 0.144, "b": 0.143, "c": 0.19}, "Gd": {"a": 0.102, "b": 0.136, "c": 0.106}, "Zn": {"a": 0.132, "b": 0.149, "c": 0.12}, "Te": {"a": 0.112, "b": 0.124, "c": 0.115}}}, "structure": {"cell": {"a": 4.413, "b": 16.711, "c": 11.714}, "sites": [["Cs", "4c", 0, 0.2563, 0.25], ["Gd", "4a", 0, 0, 0], ["Zn", "4c", 0, 0.5403, 0.25], ["Te", "4c", 0, 0.9419, 0.25], ["Te", "8f", 0, 0.376, 0.5592]], "relaxed_in": "r²SCAN+rVV10", "starting_structure": "a measured one from the Crystallography Open Database"}, "ground_state": {"method": "r²SCAN+rVV10", "program": "dft", "energy_above_hull_meV_per_atom": 0, "magnetic_order": "antiferromagnetic"}, "notes_on_the_results": {"notes": ["The zone's boundary is listed only where a wave doubles the cell. The softest mode there has 55% of its kinetic energy on Te and 29% on Gd, and moves the atoms mostly along c.", "The spectrum has no gap wider than 6 cm⁻¹.", "The forces are those of its calculated antiferromagnetic order at 0 K.", "The remaining notes are on the crystal's structure and ground state.", "The ground state's band edges weren't searched for again with spin–orbit coupling, so its gap with that may be too wide."]}, "run_times": {"this_property": ["r²SCAN+rVV10 single point, 97 runs (spin-polarised): from 34 s (24 atoms, 32 k-points) to 2.7 min (48 atoms, 16 k-points) on 16 vCPUs (AMD EPYC), summing to 2.3 h.", "PBEsol single point (24 atoms, 12 k-points, spin-polarised): 33 s on 4 vCPUs (AMD EPYC).", "PBEsol single point (24 atoms, 64 k-points, spin-polarised): 29 s on 16 vCPUs (AMD EPYC).", "PBEsol relaxation, 2 runs (24 atoms, spin-polarised): 28 s (60 k-points, 2 steps) and 39 s (24 k-points, 7 steps) on 16 vCPUs (AMD EPYC).", "PBEsol single point with band energies, 3 runs (24 atoms, 60 k-points, spin-polarised): from 30 s (bands at 10 k-points) to 1.7 min (bands at 87 k-points) on 16 vCPUs (AMD EPYC), summing to 3.1 min.", "PBEsol DFPT permittivity and Born charges with their ground state (24 atoms, 36 k-points, further k-points of its own for the field's response, spin-polarised): 5.3 min on 16 vCPUs (AMD EPYC).", "phonopy, phonon spectrum and thermal properties from given force constants (12 atoms): 2 s on 4 vCPUs (AMD EPYC).", "phonopy, phonon density of states from given force constants (12 atoms): 2 s on 4 vCPUs (AMD EPYC).", "phonopy, phonon dispersion from given force constants (12 atoms): 2 s on 4 vCPUs (AMD EPYC).", "Together these used 39 vCPU-hours."]}}